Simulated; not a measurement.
{"material": "amorphous SiO₂/largely crystalline HfO₂ with an oxide layer of 75% Sm and 25% Ti", "family": "dipole layers between amorphous silica and largely crystalline hafnia", "design": {"dopant": "Ti", "codopant": "Sm", "share": 75}, "added_cations_1e14_per_cm2": {"Sm": 5.44, "Ti": 1.81}, "method": "Learned potentials made this structure. NEP89 quenched the two films, and PET-MAD relaxed them, and then, with every mass set to 25 u, melted the middle of the stack at 5000 K, held it at 3200 K for 4.5 ps, cooled it to 1400 K in 9 ps and then to 100 K, and relaxed it. r²SCAN in our DFT code at 500 eV (PAW, Γ point, dipole correction) then relaxed it for up to 12 steps, towards 0.12 eV/Å. Atoms tagged 0 stayed where the potentials put them, and those tagged 2 moved as one body. The undoped stacks' and crystalline oxides' values were calculated beforehand in our DFT code, with the same PAW files. A threshold shift is the vacuum step of a blank, which is the same stack with a layer of HfO₂, less this stack's. The learned potential is poor for open 4f shells, so it melted Y in place of Sm, and only the DFT relaxation tells the two apart. There Sm is trivalent, with its 4f electrons held in the core, so their levels are left out of the gap.", "check_against_measurements": "This method missed its check: for six elements, differences between mean shifts were 0.32 V off, where 0.25 was allowed and predicting no change gives 0.44. That supports a large change's direction, and not its size. The other quantities are unchecked. No measured shift was compared for Sm. Measured with Ti alone, in other stacks: about +0.25 V for 1 nm of its oxide (Maeng et al., Applied Physics Letters 96, 082905, 2010).", "limits": "There is no silicon channel, gate metal or fixed charge, and the layer was put at the interface by hand. The potentials have no explicit long-range electrostatics. PET-MAD's energies favour large dipoles more than r²SCAN's do, so it probably exaggerates differences between layers. The slab's free faces can set its gap. The melt's height is fixed by an assumed volume for each oxide, which the added thickness mostly repeats.", "note": "This is one small glass. Its step scatters from glass to glass by 0.6 to 1.2 V, depending on the layer, so only the mean of many is a prediction. A state's shares are as our DFT code divides it among the atoms, and another division would give other shares.", "caution": "Some of these results are doubtful; see the notes after them.", "zero_of_the_shifts": "The blank only adds HfO₂ to HfO₂, which should shift nothing, yet its vacuum step lies 0.26 ± 0.05 V from that of the stack with no layer, for an unknown cause. So the zero of these shifts is unsure by about that much, and those from the blank were mostly more negative than the measured ones.", "threshold_shift_of_all_cells_V": {"mean": -0.375, "standard_error": 0.073, "cells": 128, "mean_from_the_stack_with_no_layer": -0.11}, "r2SCAN": {"vacuum_step_hafnia_less_silica_eV": -0.457, "slab_gap_eV": 3.395, "highest_filled_state_shares": {"Si": 0.0, "O": 0.95, "Hf": 0.04, "Sm": 0.0, "Ti": 0.0}, "lowest_empty_state_shares": {"Si": 0.0, "O": 0.2, "Hf": 0.03, "Sm": 0.01, "Ti": 0.76}, "threshold_shift_V": -0.395, "largest_force_left_eV_per_angstrom": 0.095, "dopants": {"Sm": {"effective_coordination_number": 5.34, "oxygen_bond_angstrom": 2.304, "share_of_its_oxygens_on_Si": 0.31, "share_of_its_oxygens_on_Hf": 0.73}, "Ti": {"effective_coordination_number": 4.76, "oxygen_bond_angstrom": 1.903, "share_of_its_oxygens_on_Si": 0.0, "share_of_its_oxygens_on_Hf": 0.89}}, "Si_O_Si_bridges": 44, "oxygens_on_one_Si": 8, "O_O_bonds": 0}, "structure_from_the_learned_potentials": {"cell_angstrom": [10.5, 10.5, 29.0], "elements": "Si O Si O O O O O O Si O O O O Si Si O Si O Si O O O O Si O Si Si O O Si O O Si Si Si O O O Si O Si O O O Si Si Si Si O O O O O O O O O O O Si Si O O Si O O Si O O O O O O O Hf Hf O O Hf O O O Hf O O Hf O Hf O O Hf O Hf O O Hf Hf O O Hf O O Hf O O O O Hf Hf Hf O O O O O Hf O Hf O O O O O O O O Hf Hf O O O Hf Hf Hf O O O O O O Hf Hf O Sm O O O Sm O O Ti O Sm O O Sm Sm Sm O O O O Ti O", "tags": "000101000011010100011110011110011111011001010010000110010001110111100011112121111121212121212111112212112121222211122122222112111221221212221222111111111111111111111", "positions_angstrom": [[9.522, 5.212, 6.433], [1.116, 10.161, 7.643], [8.882, 2.516, 6.426], [3.868, 1.548, 14.096], [2.77, 6.05, 5.6], [8.257, 2.893, 12.451], [8.828, 3.955, 5.649], [6.67, 3.954, 8.999], [2.35, 8.626, 5.718], [1.227, 9.735, 6.054], [8.988, 7.9, 12.413], [7.094, 6.061, 12.111], [7.623, 1.512, 6.159], [4.253, 8.359, 10.015], [9.323, 7.994, 6.372], [3.398, 4.459, 9.167], [2.025, 3.406, 5.338], [4.542, 7.228, 8.883], [2.175, 1.933, 7.389], [3.473, 9.671, 10.645], [9.05, 1.479, 10.38], [1.006, 1.865, 9.647], [0.264, 3.117, 11.708], [5.944, 7.46, 8.065], [6.15, 8.318, 6.685], [2.63, 9.388, 11.979], [7.562, 7.5, 11.666], [9.527, 7.842, 9.513], [2.816, 0.099, 9.471], [8.635, 5.38, 7.8], [1.447, 2.0, 5.931], [7.256, 10.234, 10.445], [6.18, 2.319, 10.93], [6.318, 10.15, 11.688], [9.279, 2.881, 11.171], [1.597, 2.856, 10.817], [1.71, 0.561, 5.21], [4.236, 3.104, 9.412], [5.276, 9.002, 15.616], [3.375, 7.465, 6.169], [9.518, 6.581, 5.59], [6.7, 2.338, 12.455], [7.717, 8.217, 6.265], [4.31, 5.757, 9.527], [3.365, 7.484, 7.794], [2.111, 4.739, 6.314], [10.139, 6.721, 12.184], [8.258, 4.146, 8.776], [6.875, 0.624, 7.325], [3.033, 4.495, 7.61], [9.944, 7.774, 7.879], [4.766, 10.441, 11.391], [2.108, 4.245, 10.128], [5.924, 9.937, 6.777], [8.842, 2.826, 8.024], [9.768, 9.447, 9.893], [4.935, 7.755, 5.713], [0.576, 4.932, 6.812], [10.242, 9.147, 5.684], [10.387, 6.856, 10.519], [8.626, 0.078, 9.698], [5.769, 2.69, 9.411], [5.98, 1.523, 8.317], [7.97, 7.578, 10.046], [2.417, 2.01, 13.468], [8.949, 4.152, 10.222], [6.474, 8.634, 12.243], [1.67, 0.915, 8.541], [10.326, 1.927, 6.054], [8.086, 10.448, 8.17], [0.952, 7.082, 13.011], [9.587, 5.399, 13.015], [8.34, 9.093, 19.978], [1.213, 6.222, 20.132], [1.38, 4.632, 23.785], [3.08, 7.442, 16.137], [8.385, 6.077, 22.255], [9.923, 0.967, 18.203], [8.362, 6.489, 20.207], [1.032, 5.097, 18.315], [2.659, 8.982, 14.852], [4.91, 8.705, 19.574], [6.628, 2.242, 21.779], [10.249, 2.301, 19.65], [1.373, 2.189, 23.722], [4.984, 6.236, 19.978], [3.128, 3.485, 23.361], [8.201, 4.156, 15.528], [6.63, 3.492, 23.365], [1.405, 1.035, 20.121], [4.883, 9.883, 23.781], [3.22, 2.175, 19.612], [10.127, 7.484, 21.764], [3.127, 7.576, 19.532], [9.63, 3.982, 18.871], [9.954, 6.472, 18.099], [10.052, 7.69, 19.71], [6.498, 7.425, 16.162], [6.633, 10.211, 21.968], [8.386, 9.889, 23.779], [6.518, 2.262, 19.603], [3.133, 4.956, 21.97], [1.395, 8.708, 19.767], [6.712, 7.611, 19.592], [10.129, 10.211, 21.958], [3.022, 8.776, 17.762], [3.128, 2.234, 21.774], [0.225, 4.587, 16.544], [4.883, 0.826, 22.259], [10.133, 8.738, 23.348], [1.38, 0.823, 22.247], [10.122, 2.238, 21.768], [9.87, 9.006, 17.968], [3.092, 5.902, 14.876], [4.519, 3.875, 16.8], [8.381, 2.196, 23.731], [4.883, 6.074, 22.258], [7.049, 8.815, 17.804], [3.134, 8.737, 23.352], [6.643, 7.49, 21.773], [3.136, 7.483, 21.769], [3.135, 10.207, 21.961], [4.877, 4.635, 23.79], [2.207, 3.505, 14.085], [8.37, 1.321, 20.118], [1.382, 7.441, 23.717], [4.932, 1.009, 20.116], [5.269, 4.967, 18.206], [8.605, 4.904, 17.314], [8.392, 7.446, 23.73], [6.632, 4.962, 21.976], [7.011, 6.221, 17.928], [8.381, 0.83, 22.253], [1.382, 6.069, 22.251], [7.614, 4.945, 13.813], [4.876, 2.192, 23.735], [7.014, 3.776, 18.338], [4.888, 7.442, 23.728], [8.382, 4.64, 23.786], [10.132, 4.956, 21.965], [2.743, 6.14, 18.056], [6.638, 8.739, 23.357], [10.128, 3.486, 23.357], [1.384, 9.883, 23.772], [0.97, 5.278, 14.58], [1.622, 3.379, 19.183], [3.212, 0.997, 18.025], [4.755, 3.491, 19.565], [1.369, 10.239, 18.245], [2.677, 2.233, 11.822], [6.829, 0.847, 18.17], [9.917, 7.916, 16.38], [8.507, 6.826, 15.861], [0.92, 9.297, 13.59], [1.038, 7.143, 16.013], [1.286, 0.913, 13.678], [4.233, 9.943, 13.853], [4.33, 4.125, 14.779], [4.966, 10.057, 17.881], [9.935, 9.206, 15.211], [6.102, 3.458, 13.437], [4.843, 6.758, 17.025], [6.628, 0.745, 12.887], [8.377, 10.294, 18.587], [6.174, 5.948, 14.762]]}, "structure_after_r2SCAN": {"cell_angstrom": [10.5, 10.5, 29.0], "elements": "Si O Si O O O O O O Si O O O O Si Si O Si O Si O O O O Si O Si Si O O Si O O Si Si Si O O O Si O Si O O O Si Si Si Si O O O O O O O O O O O Si Si O O Si O O Si O O O O O O O Hf Hf O O Hf O O O Hf O O Hf O Hf O O Hf O Hf O O Hf Hf O O Hf O O Hf O O O O Hf Hf Hf O O O O O Hf O Hf O O O O O O O O Hf Hf O O O Hf Hf Hf O O O O O O Hf Hf O Sm O O O Sm O O Ti O Sm O O Sm Sm Sm O O O O Ti O", "tags": "000101000011010100011110011110011111011001010010000110010001110111100011112121111121212121212111112212112121222211122122222112111221221212221222111111111111111111111", "positions_angstrom": [[9.522, 5.212, 6.433], [1.116, 10.161, 7.643], [8.882, 2.516, 6.426], [3.824, 1.544, 14.023], [2.77, 6.05, 5.6], [8.271, 2.815, 12.445], [8.828, 3.955, 5.649], [6.67, 3.954, 8.999], [2.35, 8.626, 5.718], [1.227, 9.735, 6.054], [8.949, 7.865, 12.33], [6.989, 6.079, 12.024], [7.623, 1.512, 6.159], [4.286, 8.377, 9.982], [9.323, 7.994, 6.372], [3.398, 4.462, 9.167], [2.025, 3.406, 5.338], [4.542, 7.228, 8.883], [2.175, 1.933, 7.389], [3.468, 9.667, 10.59], [9.074, 1.466, 10.368], [0.987, 1.872, 9.62], [0.264, 3.12, 11.695], [5.944, 7.46, 8.065], [6.15, 8.318, 6.685], [2.593, 9.321, 11.874], [7.494, 7.508, 11.6], [9.475, 7.844, 9.479], [2.831, 0.114, 9.428], [8.635, 5.38, 7.8], [1.447, 2.0, 5.931], [7.251, 10.246, 10.438], [6.197, 2.291, 10.902], [6.286, 10.164, 11.659], [9.273, 2.867, 11.169], [1.582, 2.859, 10.785], [1.71, 0.561, 5.21], [4.236, 3.109, 9.407], [5.232, 8.967, 15.499], [3.375, 7.465, 6.169], [9.518, 6.581, 5.59], [6.705, 2.315, 12.431], [7.717, 8.217, 6.265], [4.305, 5.762, 9.526], [3.365, 7.484, 7.794], [2.111, 4.739, 6.314], [10.054, 6.636, 12.058], [8.258, 4.146, 8.776], [6.875, 0.624, 7.325], [3.033, 4.495, 7.61], [9.944, 7.774, 7.879], [4.745, 10.463, 11.317], [2.099, 4.253, 10.118], [5.924, 9.937, 6.777], [8.842, 2.826, 8.024], [9.758, 9.433, 9.896], [4.935, 7.755, 5.713], [0.576, 4.932, 6.812], [10.242, 9.147, 5.684], [10.302, 6.788, 10.412], [8.623, 0.074, 9.699], [5.768, 2.691, 9.406], [5.98, 1.523, 8.317], [7.911, 7.614, 9.984], [2.367, 1.942, 13.385], [8.941, 4.137, 10.222], [6.43, 8.643, 12.198], [1.67, 0.915, 8.541], [10.326, 1.927, 6.054], [8.086, 10.448, 8.17], [0.889, 6.953, 12.85], [9.435, 5.347, 12.862], [8.166, 9.046, 19.857], [1.024, 6.179, 19.986], [1.209, 4.577, 23.624], [2.859, 7.317, 16.047], [8.214, 6.022, 22.094], [9.702, 0.957, 18.022], [8.191, 6.427, 20.043], [0.846, 5.037, 18.236], [2.504, 8.914, 14.815], [4.748, 8.631, 19.457], [6.458, 2.186, 21.618], [10.09, 2.23, 19.512], [1.203, 2.133, 23.562], [4.8, 6.168, 19.823], [2.958, 3.429, 23.201], [8.063, 4.085, 15.422], [6.459, 3.436, 23.205], [1.244, 0.975, 19.937], [4.712, 9.828, 23.621], [3.058, 2.136, 19.452], [9.956, 7.429, 21.603], [2.951, 7.549, 19.386], [9.456, 3.941, 18.813], [9.75, 6.425, 17.938], [9.874, 7.652, 19.558], [6.328, 7.358, 16.052], [6.462, 10.156, 21.808], [8.215, 9.834, 23.619], [6.359, 2.195, 19.47], [2.962, 4.9, 21.809], [1.215, 8.665, 19.57], [6.557, 7.564, 19.456], [9.959, 10.155, 21.797], [2.891, 8.709, 17.62], [2.957, 2.179, 21.613], [0.031, 4.483, 16.496], [4.712, 0.77, 22.099], [9.962, 8.683, 23.187], [1.21, 0.767, 22.086], [9.951, 2.183, 21.607], [9.659, 8.944, 17.839], [2.889, 5.838, 14.752], [4.262, 3.838, 16.78], [8.21, 2.141, 23.57], [4.712, 6.018, 22.097], [6.913, 8.735, 17.679], [2.964, 8.681, 23.191], [6.472, 7.434, 21.612], [2.966, 7.427, 21.608], [2.964, 10.152, 21.8], [4.706, 4.58, 23.629], [2.063, 3.395, 14.01], [8.211, 1.247, 19.977], [1.212, 7.386, 23.556], [4.769, 0.941, 19.929], [5.128, 4.911, 18.122], [8.446, 4.809, 17.237], [8.222, 7.39, 23.569], [6.461, 4.907, 21.815], [6.862, 6.154, 17.769], [8.21, 0.774, 22.092], [1.211, 6.014, 22.09], [7.484, 4.992, 13.776], [4.705, 2.136, 23.574], [6.859, 3.71, 18.214], [4.717, 7.387, 23.567], [8.212, 4.584, 23.626], [9.961, 4.901, 21.805], [2.499, 6.136, 17.894], [6.467, 8.684, 23.197], [9.958, 3.43, 23.197], [1.213, 9.828, 23.612], [0.733, 5.124, 14.47], [1.452, 3.328, 19.064], [3.052, 1.031, 17.82], [4.614, 3.434, 19.47], [1.193, 10.216, 17.936], [2.666, 2.195, 11.753], [6.722, 0.83, 18.006], [9.681, 7.856, 16.252], [8.326, 6.755, 15.588], [0.722, 9.191, 13.491], [0.797, 7.116, 15.847], [1.268, 0.82, 13.568], [4.13, 9.858, 13.754], [4.214, 4.053, 14.685], [4.821, 10.036, 17.724], [9.734, 9.233, 15.169], [6.078, 3.458, 13.346], [4.667, 6.694, 16.899], [6.596, 0.734, 12.871], [8.216, 10.253, 18.45], [5.962, 5.906, 14.641]]}, "notes_on_the_results": {"known_limit": "Where our DFT code holds a lanthanide's 4f shell in the core, it uses pslibrary's PAW files with an added f projector. That projector was set by agreement with VASP, so a repeat in VASP isn't wholly independent. "}, "run_times": ["melt and quench of 2 cells with the learned potential PET-MAD, 64 runs (165 atoms): 2,816 to 5,030 s each on 4 vCPUs (AMD EPYC, Intel Xeon).", "r²SCAN relaxation in our DFT code, 128 runs (165 atoms): 167 to 1,316 s each on 16 vCPUs (AMD EPYC, Intel Xeon).", "HSE06 single point in our DFT code, 4 runs (165 atoms): 504 to 948 s each on 16 vCPUs (AMD EPYC, Intel Xeon)."]}